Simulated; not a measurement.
{"formula": "MgAuZn2", "space_group": "Cmcm", "property": "Bader charges", "method": {"name": "r²SCAN, with Bader's analysis of the density", "program": "our DFT code", "known_error": "In our tests on over 100 crystals, our DFT code's and VASP's mean charges of an element differed by 0.01 e in the median, and by about 0.3 e at most, in perchlorates, where our DFT code's match a calculation with all the electrons."}, "notes": ["A Bader charge is not an oxidation state: in a salt it's usually smaller, and in an alloy it also counts how the atoms share the space.", "Our own script averages the atoms' charges, and gives any maximum of the density on a bond between two like atoms of a non-metal or metalloid to those atoms.", "Electrons between the atoms, as in an electride, count as an atom's unless the density has a maximum there.", "The values leave out spin–orbit coupling."], "structure": {"cell": {"a": 4.175, "b": 9.021, "c": 7.378}, "sites": [["Mg", "4c", 0, 0.0675, 0.25], ["Au", "4c", 0, 0.7687, 0.25], ["Zn", "8f", 0, 0.3683, 0.064]], "relaxed_in": "r²SCAN", "starting_structure": "a calculated one from the Alexandria database"}, "values": {"mean_charges_e": {"Mg": 1.59, "Au": -1.64, "Zn": 0.02}, "mean_basin_volumes_Å3": {"Mg": 6.7, "Au": 28.2, "Zn": 17.3}}, "ground_state": {"method": "r²SCAN", "program": "our DFT code", "energy_above_hull_meV_per_atom": 41, "magnetic_order": "none"}, "run_times": {"this_property": ["Our DFT code, r²SCAN single point with Bader charges (8 atoms, 800 k-points): 51 s on 4 vCPUs (Intel Xeon)."]}}